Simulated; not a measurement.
{"formula": "Ba2AgRuO6", "space_group": "Pmmn", "property": "magnetic moments under pressure", "method": {"name": "r²SCAN, from cells of slightly less and more volume with the shape and atoms relaxed, at 0 K", "program": "dft", "known_error": "In our tests of r²SCAN on three strongly magnetic metals, the net moment's fall with pressure was within 12% of the measured one in two of them, but three times too small in YFe₂, and in 29 crystals whose d ln m/d ln V was 1 or more, another meta-GGA found no magnetic order in half, and typically differed by a factor of two in the rest."}, "notes": ["The remaining notes are on the crystal's structure and ground state.", "Without a U, r²SCAN can turn an insulating oxide or halide with moments into a metal.", "r²SCAN can give a metal moments that are too large, or that the real one lacks, and can choose the wrong order."], "caution": "Some of these results are doubtful; see the notes after them.", "values": {"log_moment_slope_with_log_volume": -2.77, "hydrostatic_bulk_modulus_GPa": 101}, "structure": {"origin_choice": 2, "cell": {"a": 5.873, "b": 8.324, "c": 5.837}, "sites": [["Ag", "2a", 0.25, 0.25, 0.2416], ["Ba", "4e", 0.25, 0.5009, 0.7447], ["Ru", "2b", 0.25, 0.75, 0.2472], ["O", "4e", 0.25, 0.5228, 0.2779], ["O", "4f", 0.5043, 0.25, 0.5416], ["O", "4f", 0.5366, 0.25, 0.0041]], "relaxed_in": "r²SCAN", "starting_structure": "a calculated one from the Alexandria database"}, "ground_state": {"method": "r²SCAN", "program": "dft", "energy_above_hull_meV_per_atom": 50, "magnetic_order": "antiferromagnetic"}, "notes_on_the_results": {"notes": ["With 2% less and more volume (steps of 0.02 in ln V), and the shape and atoms relaxed, in the same magnetic order, the pressure changes by +2.15 and −1.90 GPa, which is a bulk modulus of 101 GPa. Each 1% of volume changes a by 0.37%, b by 0.29% and c by 0.34%.", "The integral of the spin density's size, which is 0.18 μB per atom, changes by +5.54% when squeezed and by −5.52% when stretched, so d ln m/d ln V is −2.77.", "Its elastic constants didn't settle whether the structure is mechanically stable, and these results are for it with its symmetry kept.", "The remaining notes are on the crystal's structure and ground state.", "The crystal's relaxation began in space group Fm-3m with 10 atoms in the primitive cell, and didn't keep that symmetry.", "Against the structure on which the magnetic orders were first compared, the lowest one's relaxation shifts atoms by up to 0.17 Å.", "The ground state leaves out spin–orbit coupling, which is strong on Ru, and can change or remove the moments, and with them the order and any gap."]}, "run_times": {"this_property": ["r²SCAN relaxation in a fixed cell, 8 runs (40 atoms, 144 k-points, spin-polarised): from 91 s (5 steps) to 7.4 min (8 steps) on 16 vCPUs, summing to 29 min."]}}